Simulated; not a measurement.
{"formula": "Ba3VO5", "space_group": "I4/mcm", "property": "surface energy and band edges", "of": {"face": "(1 0 0)", "terminations": ["Ba, with 2 O at 1.34 Å beneath it as cut", "Ba, with 2 O at 1.34 Å beneath it as cut"]}, "method": {"name": "r²SCAN+U (U = 1 eV on V) on a slab", "program": "dft"}, "notes": ["Those differ slightly, which adds to the error of any difference between the runs, and can by itself fail a check.", "The cut isn't flat, but goes round some atoms.", "The cut breaks 32.4 Ba–O (2.67 to 3.04 Å) bonds per nm², for the two new faces together.", "The slab's two sides end in the same planes, but their atoms may lie differently, so its energy and stress are their means, and any pair of numbers has one for each.", "In the slab, the orbitals that have a U started from the crystal's own filling. The free atoms were slightly shaken. The outer ions' other fillings weren't searched, and one may lie lower.", "The slab is bare and stoichiometric. A learned potential (PET-OMat) chose its cut and starting positions, from which r²SCAN+U relaxed it, with its middle held.", "The remaining notes are on the crystal's structure and ground state.", "r²SCAN+U can choose the wrong magnetic order, or give one to a crystal that really has none.", "A U can give moments to a compound with one d electron that really has none, as it does the metal SrVO₃, and VO₂, whose ions really pair."], "caution": "Some of these results are doubtful; see the notes after them.", "structure": {"cell": {"a": 7.269, "c": 11.891}, "sites": [["Ba", "4a", 0, 0, 0.25], ["Ba", "8h", 0.1796, 0.6796, 0], ["V", "4b", 0, 0.5, 0.25], ["O", "4c", 0, 0, 0], ["O", "16l", 0.1358, 0.6358, 0.344]], "relaxed_in": "r²SCAN+U (U = 1 eV on V)", "starting_structure": "a calculated one from the Materials Project", "slab": {"atoms": 54, "thickness_A": 10.9, "surface_cell": {"a": 7.27, "b": 11.89, "gamma": 90.0}}}, "values": {"mean_surface_energy_J_per_m2": null, "ionisation_energy_eV": null, "electron_affinity_eV": null}, "ground_state": {"method": "r²SCAN+U", "program": "dft", "energy_above_hull_meV_per_atom": 0, "magnetic_order": "antiferromagnetic", "kind_of_order_is_decided_in_this_method": false}, "notes_on_the_results": {"notes": ["The slab, or the cell that it's set against, may not have kept the crystal's state of spins and orbitals, since the slab has under a quarter of that cell's gap. So its figures are unreliable, and none is given as a value.", "The remaining notes are on the crystal's structure and ground state.", "The magnetic order is undecided, since the lowest states are too close to rank with confidence.", "The gap depends on the order: in r²SCAN+U and on the same k-points, another state, with a net moment of 1.0 μB per formula unit, has a gap that is 0.17 eV narrower."], "on_the_method": {"known_error": "None applies, since it gives no value."}}, "run_times": {"this_property": ["The learned potential PET-OMat, first guess at the structure, which DFT may not use (18 atoms): 9 s on 4 vCPUs (AMD EPYC).", "The learned potential PET-OMat, screening and relaxations of candidate slabs, 3 runs (at most 96 atoms): from 2.6 min (1 face) to 8.4 min (12 faces) on 16 vCPUs (AMD EPYC), summing to 14 min.", "r²SCAN+U relaxation in a fixed cell, with its SCF unconverged (54 atoms, 6 k-points, spin-polarised, cell with vacuum, 2 steps): 29 min on 16 vCPUs (AMD EPYC).", "r²SCAN+U relaxation in a fixed cell, 2 runs (54 atoms, spin-polarised, cell with vacuum): 34 min (20 k-points, 6 steps) and 2.6 h (6 k-points, 24 steps) on 32 vCPUs (AMD EPYC).", "r²SCAN+U single point, 15 runs (spin-polarised): from 14 s (18 atoms, 42 k-points) to 5.8 min (54 atoms, 49 k-points, cell with vacuum) on 16 vCPUs (AMD EPYC), summing to 36 min.", "r²SCAN+U single point, 2 runs (18 atoms, spin-polarised): 28 s (45 k-points) and 32 s (36 k-points) on 4 vCPUs (AMD EPYC).", "r²SCAN+U relaxation in a fixed cell, 13 runs (spin-polarised): from 31 s (18 atoms, 36 k-points, 9 steps) to 11 min (108 atoms, 6 k-points, cell with vacuum, 13 steps) on 16 vCPUs, summing to 71 min.", "r²SCAN+U single point (54 atoms, 40 k-points, spin-polarised, cell with vacuum): 25 min on 32 vCPUs (AMD EPYC).", "r²SCAN+U single point with band energies, 2 runs (spin-polarised, cell with vacuum): 6.9 min (54 atoms, 49 k-points, bands at 20 k-points) and 10 min (108 atoms, 12 k-points, bands at 17 k-points) on 16 vCPUs (AMD EPYC).", "r²SCAN+U single point with band energies (18 atoms, 3×3×3 k-mesh, bands at 1 k-point, spin-polarised): 17 s on 4 vCPUs (AMD EPYC).", "HSE06 single point with band energies (18 atoms, 3×3×3 k-mesh, bands at 6 k-points, spin-polarised): 91 s on 16 vCPUs (Intel Xeon).", "HSE06 single point, unfinished (72 atoms, 6 k-points, spin-polarised, cell with vacuum): 6.3 h on 32 vCPUs (AMD EPYC).", "HSE06 single point (36 atoms, 9 k-points, spin-polarised, cell with vacuum): 57 min on 16 vCPUs (AMD EPYC).", "Together these used 375 vCPU-hours.", "These runs were for 4 cuts of its faces together."]}}